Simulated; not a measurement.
{"formula": "CaAgSbTe3", "space_group": "P2_1/m", "property": "electric field gradients and quadrupole couplings", "method": {"name": "r²SCAN+rVV10", "program": "dft", "known_error": "In our tests on 74 crystals, 83 quadrupole couplings of various elements lay typically 10% from the measured ones, and within 25% four times in five, though small ones can be far off."}, "notes": ["The gradients are for atoms at rest. Vzz is the tensor's principal value of largest size. A coupling is the size of eQVzz/h, for the isotope's tabulated quadrupole moment Q (Stone, IAEA, INDC(NDS)-0833, 2021). A site's number counts its element's sites in the structure's order.", "Spin–orbit coupling is left out, which can move the gradients at and beside Sb and Te. In our tests it moved some heavy elements' by next to nothing, and Bi's in Bi₂Se₃ by over half.", "The remaining notes are on the crystal's structure and ground state.", "r²SCAN+rVV10 puts Cu's and Ag's filled d levels too high, so such a compound's gap is typically 0.6 to 1.1 eV too narrow, and can close.", "With spin–orbit coupling a gap in r²SCAN+rVV10 is usually too narrow, so it needn't be nearer the real one than the gap without."], "caution": "Some of these results are doubtful; see the notes after them.", "values": {"sites": {"Ag": {"Vzz_1e21_V_per_m2": 3.01, "asymmetry": 0.02}, "Ca": {"Vzz_1e21_V_per_m2": 1.19, "asymmetry": 0.2, "isotope": "43Ca", "quadrupole_coupling_size_MHz": 1.18, "highest_NQR_line_MHz": 0.251}, "Sb": {"Vzz_1e21_V_per_m2": -6.37, "asymmetry": 0.39, "Vzz_axis": "towards a neighbouring Te", "isotope": "121Sb", "quadrupole_coupling_size_MHz": 83.6, "highest_NQR_line_MHz": 24.4}, "Te1": {"Vzz_1e21_V_per_m2": -17.2, "asymmetry": 0.09}, "Te2": {"Vzz_1e21_V_per_m2": 6.02, "asymmetry": 0.53}, "Te3": {"Vzz_1e21_V_per_m2": -12.9, "asymmetry": 0.9}}}, "structure": {"cell": {"a": 8.771, "b": 4.334, "c": 9.632, "beta": 102}, "sites": [["Ag", "2e", 0.0758, 0.25, 0.0797], ["Ca", "2e", 0.1802, 0.25, 0.7575], ["Sb", "2e", 0.6698, 0.25, 0.6532], ["Te", "2e", 0.0972, 0.25, 0.3831], ["Te", "2e", 0.5792, 0.25, 0.3379], ["Te", "2e", 0.7372, 0.25, 0.9901]], "relaxed_in": "r²SCAN+rVV10", "starting_structure": "a calculated one from the Alexandria database"}, "ground_state": {"method": "r²SCAN+rVV10", "program": "dft", "energy_above_hull_meV_per_atom": 73, "magnetic_order": "none"}, "notes_on_the_results": {"notes": ["By Löwdin's projections, Sb's p orbital along the axis of Vzz holds 0.92 electrons, and the two across it 0.87 each on average. These counts move charge from anions to cations, so they compare only between sites with like neighbours, and to about 0.03 electron. In our tests an imbalance of under 0.2 electron followed the gradient poorly.", "Where the asymmetry is near 1, Vzz's sign and axis say little."]}, "run_times": {"this_property": ["r²SCAN+rVV10 single point with electric field gradients (12 atoms, 120 k-points): 10 s on 16 vCPUs (AMD EPYC).", "r²SCAN+rVV10 single point (12 atoms, 120 k-points): 17 s on 16 vCPUs (AMD EPYC).", "Together these used 7.2 vCPU-minutes."]}}